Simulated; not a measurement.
{"formula": "AgIn3P2Se2", "space_group": "P-4m2", "property": "point defect", "of": {"defect": "Se on P's site"}, "method": {"name": "DD-RSH-CAM supercell at one k-point, with the atoms held where r²SCAN+rVV10 left them after a search in PBEsol, and corrected for its size", "program": "VASP 6.6.1, with our DFT code for the band gap and the permittivities, and pydefect 0.10.1 for the correction"}, "notes": ["Those differ slightly, which adds to the error of any difference between the runs, and can by itself fail a check.", "Charges from +1 to −1 were calculated, in a supercell of 64 atoms whose images lie 11.8 Å apart. There, at one mean-value k-point, away from Γ, VASP relaxed eleven defect structures with PBEsol, and then, with r²SCAN+rVV10, the best at each charge that the defect held. A relaxation stops, often at its first step in the second functional, once it is predicted to gain under 4 meV more in the first or 8 meV in the second, and that gain is counted. One that runs out of steps may have up to 50 meV left. The size correction (after Kumagai and Oba) uses a static permittivity of 10.3 to 11.2 by axis, from our DFT code's perturbation theory with r²SCAN. That functional gives this crystal a direct gap of only 0.47 eV, so the permittivity is a rough one, from a coarse k-mesh that avoids the points of high symmetry.", "Only the nearest neighbours are listed, so longer bonds may be left out.", "A shallow level's depth isn't the hybrid's own, since the model takes its mass and permittivity from the study in r²SCAN.", "The remaining notes are on the crystal's structure and ground state.", "r²SCAN+rVV10 puts Cu's and Ag's filled d levels too high, so such a compound's gap is typically 0.6 to 1.1 eV too narrow, and can close."], "caution": "Some of these results are doubtful; see the notes after them.", "values": {"host_band_gap_eV": 1.15, "stable_charges": [1, 0], "transition_levels": [{"charges": "+1/0", "above_valence_band_eV": 1.14, "below_conduction_band_eV": 0.01, "kind": "shallow donor"}]}, "structure": {"cell": {"a": 4.175, "c": 12.172}, "sites": [["Ag", "1a", 0, 0, 0], ["In", "1d", 0, 0, 0.5], ["In", "2f", 0.5, 0.5, 0.2597], ["P", "2g", 0, 0.5, 0.3795], ["Se", "2g", 0, 0.5, 0.8686]], "relaxed_in": "r²SCAN+rVV10", "starting_structure": "a calculated one, made by putting other elements into a structure from the Materials Project or the Crystallography Open Database and relaxing it with the learned potential PET-OMat"}, "ground_state": {"method": "r²SCAN+rVV10", "program": "our DFT code", "energy_above_hull_meV_per_atom": 12, "magnetic_order": "none"}, "notes_on_the_results": {"notes": ["VASP then ran DD-RSH-CAM on two of the defect's structures and on the perfect cell, with the atoms held. Those are the states that were stable in r²SCAN or might become so, and the hybrid hasn't tested any other charge. The valence-band top is the perfect cell's highest level, moved by r²SCAN's step from its k-point to the true top, and the gap of 1.2 eV is DD-RSH-CAM's by our DFT code. DD-RSH-CAM's share of exact exchange falls from 100% at short range to 11% at long range, which is the inverse of the crystal's electronic permittivity, and is half way between at 0.4 Å.", "As the Fermi level rises through the gap, the defect's charge goes from +1 to 0. (+1/0) is shallow: no deeper state of its electron was found, and a hydrogen-like model with a calculated band mass of 0.091 free-electron masses binds it by roughly 0.01 eV. No negative state was found to be stable in the gap.", "Counting from the valence-band top, the study from r²SCAN+rVV10's energies, in HSE06's gap of 0.9 eV, has (+1/0) shallow, about 0.01 eV from the conduction-band bottom by a hydrogen-like model.", "At a charge of +1, it has 4 In at 2.71 Å, where P had 4 In at 2.55 Å.", "In DD-RSH-CAM some of the charge is in a band at a charge of 0, so that state is left out.", "At a charge of −1 the extra electrons spread widely from each of the search's usual starting structures that settled in PBEsol, whose conduction band lies too low. So four distorted starting structures were relaxed again at a k-point where that band lies 0.66 eV higher. The lowest structure that kept those electrons localised was relaxed in r²SCAN+rVV10 at the usual k-point, and kept them there too.", "These further numbers aren't settled. A state at a charge of 0 isn't counted, since some of the charge is in a band. If it is counted, then by DD-RSH-CAM's own states, at +1 and 0, (+1/0) lies 0.60 eV inside the conduction band. The energy of so spread an electron depends on the cell. At its one k-point, the perfect crystal's lowest empty level lies 0.95 eV above the conduction-band bottom, and the electron gains up to 0.17 eV by exchange with itself."], "on_the_method": {"known_error": "This sort of defect wasn't checked systematically, but donors' levels deeper than 0.1 eV were 0.4 eV from measured ones on average, and anion vacancies' 0.2 eV."}}, "run_times": {"this_property": ["Our DFT code, r²SCAN DFPT permittivity and Born charges with their ground state (8 atoms, 243 k-points, further k-points of its own for the field's response): 40 s on 16 vCPUs (AMD EPYC).", "Our DFT code, RPA@r²SCAN dielectric matrix at one q-point with its ground state (8 atoms, 4 k-points, 885 empty bands, 150 eV screening cutoff): 20 s on 16 vCPUs (AMD EPYC).", "Our DFT code, DD-RSH-CAM single point (8 atoms, 147 k-points): 75 s on 16 vCPUs (AMD EPYC).", "Our DFT code, r²SCAN single point, 2 runs (8 atoms): 8 s (50 k-points) and 14 s (243 k-points) on 4 vCPUs (AMD EPYC).", "Our DFT code, r²SCAN single point with band energies, 2 runs (8 atoms, 128 k-points): 12 s (bands at 3 k-points) and 20 s (bands at 78 k-points) on 4 vCPUs (AMD EPYC).", "Our DFT code, HSE06 single point, 2 runs (8 atoms, 147 k-points): 49 to 68 s each on 16 vCPUs (AMD EPYC).", "Our DFT code, r²SCAN single point with band energies (8 atoms, 147 k-points, bands at 4 k-points): 12 s on 4 vCPUs (AMD EPYC).", "Our DFT code, r²SCAN DFPT permittivity and Born charges with their ground state (8 atoms, 36 k-points): 3.8 min on 4 vCPUs (AMD EPYC).", "Our DFT code, r²SCAN DFPT Γ-point phonons with their ground state (8 atoms, 36 k-points): 12 min on 4 vCPUs (AMD EPYC).", "pydefect, finite-size charge corrections, 12 runs: 2 to 3 s each on 4 vCPUs, summing to 27 s.", "Its runs, timed or not, include those on the perfect crystal, and the semilocal search for the defect's structures."]}}